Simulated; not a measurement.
{"formula": "V2Rh9Ir", "space_group": "P4/mmm", "property": "optical response and colour of a metal", "method": {"name": "r²SCAN", "program": "dft", "known_error": "In our tests on 21 metals, its reflectance near 633 nm missed the measured one by 4 percentage points in the median, but by 19 to 28 in copper, TiN and AuAl₂, and in an earlier test by 38 in VN."}, "notes": ["The spectrum is that of independent particles, without local fields or spin–orbit coupling. The free electrons' damping isn't calculated, but taken as 0.1 eV. The transitions between bands are smeared by 0.1 eV, and their lifetimes, which would smooth peaks and dips, are left out.", "A reflectance is a flat surface's at normal incidence, and the colour is that of its mirror reflection in daylight. They and ε are means over polarisations. The film is free-standing and has that mean ε, and the sunlight is AM1.5G. The sphere is far smaller than the wavelength, and a value for a range is a mean over photon energy.", "The lowest plasmon is taken as the first energy at which ε₁ rises through zero with an ε₂ under 2, or under 5 if that zero is sharp. The strongest peak of energy loss can lie far higher. Over 8 eV ε₁ often grazes zero, so the plasmon can be many eV wide, and another zero could have counted. Its energy hasn't been tested against measurement."], "values": {"unscreened_plasma_energy_of_free_electrons_eV": 4.89, "least_unscreened_plasma_energy_over_polarisations_eV": 4.2, "polarisation_of_plasmon_and_onset": "across c", "lowest_plasmon_eV": 9.31, "interband_onset_eV": null, "reflectance_percent": {"450 nm": 76, "550 nm": 77, "633 nm": 75, "650 nm": 75}, "permittivity_at_633_nm": {"ε1": -22, "ε2": 52}, "interband_ε2": {"0.5 eV": 170, "0.75 eV": 111, "1 eV": 96, "1.25 eV": 78, "1.5 eV": 63, "2 eV": 50, "3 eV": 20, "5 eV": 5.0}, "plasmonic_quality_−ε1/ε2_at_633_nm": 0.43, "colour_CIELAB": {"L*": 90, "a*": -1, "b*": 0, "C*": 1}, "sunlight_absorbed_by_an_opaque_piece_percent": 23, "daylight_through_a_10_nm_film_percent": 7, "width_of_hyperbolic_range_eV": 0.0, "absorption_of_a_small_sphere_in_water_um2_per_um3": {"400 to 700 nm": 5.9, "700 to 1350 nm": 1.9}, "mean_interband_ε2_from_800_to_2500_nm": 97}, "structure": {"cell": {"a": 3.785, "c": 11.377}, "sites": [["V", "2g", 0, 0, 0.335], ["Rh", "1c", 0.5, 0.5, 0], ["Rh", "2e", 0, 0.5, 0.5], ["Rh", "2h", 0.5, 0.5, 0.3346], ["Rh", "4i", 0, 0.5, 0.1703], ["Ir", "1a", 0, 0, 0]], "relaxed_in": "r²SCAN", "starting_structure": "a calculated one from the Alexandria database"}, "ground_state": {"method": "r²SCAN", "program": "dft", "energy_above_hull_meV_per_atom": 42, "magnetic_order": "none"}, "notes_on_the_results": {"notes": ["The free electrons' plasma energy is 4.89 eV (5.2 across c and 4.2 along c). The plasmon is given for light polarised across c, where the crystal conducts best. With the transitions between bands, the lowest plasmon lies at 9.31 eV, where that polarisation's ε₁ rises through zero and ε₂, with the free electrons' part, is 1.5.", "For light polarised across c, the ε₂ of the transitions between bands is already over 1 at 0.3 eV, the lowest energy that is looked at, so no onset is given. A clear window, in which it stays under 1 just above the plasmon, is looked for only where the plasmon lies under 5 eV.", "At 633 nm, depending on the polarisation, it reflects 74% across c and 76% along c, a contrast of 2 points.", "The absorption of a small sphere of it in water has no strong, clear peak between 0.5 and 5 eV, but rises to 63 μm² per μm³ by 5 eV. The sphere's plasmon needs ε₁ near −3.5 and a small ε₂."]}, "run_times": {"this_property": ["r²SCAN single point with independent-particle optics (12 atoms, 384 k-points, 192-point k-mesh for the optics, 213 bands, k·p interpolation between the k-points): 2.6 min on 4 vCPUs (AMD EPYC)."]}}